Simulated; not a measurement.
{"material": "amorphous Si₅₅C₃₅H₁₀ at 2.130 g/cm³", "nominal_atomic_percent": {"C": 35.0, "H": 10.0, "Si": 55.0}, "how_its_cells_were_made": "Learned potentials (NEPs) cooled 6 melts of about 107 atoms (starting temperature 2900 to 3500 K) at 7.7 to 470 K/ps, at the stated density. Of several coolings of each, the amorphous one of lowest energy was annealed by the learned potential PET-MAD. The amorphous ones were 6 from the NEP fitted to PBEsol. VASP, in r²SCAN+rVV10 without spin, then relaxed each glass's atoms at 0 K. Springs hindered gas molecules from forming while it was hot. The density is an input. So fast a quench leaves far more dangling bonds than a real film has, and the composition may really crystallise or unmix.", "cells": 6, "density": {"method": "It's an input.", "g_per_cm3": 2.13}, "pressure": {"method": "The static pressure at that density, in r²SCAN+rVV10 by our DFT code.", "known_error": "It was within 1.5 GPa of VASP's in 19 films. It depends on the quench, and isn't a prediction of a deposited film's stress.", "gpa": -3.8}, "thermal_conductivity": {"method": "Calculated by the harmonic theory of Allen and Feldman, in r²SCAN+rVV10 without spin, by our plane-wave PAW DFT code. That relaxed each cell's atoms again at its volume, to 0.003 eV/Å, and found its force constants by perturbation theory, at 500 eV and the k-point (¼, ¼, ¼). They were interpolated to 4×4×4 wavevectors, with the long-ranged forces of the Born charges. Those forces are left out in cells 1, 3, 4 and 6, where the filled and empty levels at that k-point, which may be a defect's, lie within 0.5 eV, and the levels there are smeared by 0.05 eV. A mode's diffusivity sums its couplings to the others by the heat flux, and we gave that sum's delta function a Gaussian's standard deviation of 1.4 to 1.5 meV, which is four spacings of the lower half of the modes. The modes have Bose–Einstein statistics, and the structure is frozen at every temperature. Anharmonicity, the long free paths of sound waves, any electrons' heat and a film's interfaces are left out.", "known_error": "It failed its check, and can read far too low. For 17 films of silicon nitride, silicon and carbon at room temperature, it gave a median 0.7 of the measured value, and 0.4 to 1.0 for eight in ten. It told them apart no better than one constant does. Hydrogenated silicon came out at a third of the measured value, and a bulk diamond-like carbon at under a tenth. Three carbon films read 0.8 to 1.5 at room temperature, and 0.4 to 0.9 at 100 K.", "numerical_tests": "In tests on ten networks' cells, more k-points moved the value at 300 K by 1% or less, and the Born charges' forces by up to 3%. Twice the atoms raised silicon's by 11%. VASP's force constants, with our own sum, agreed within about 1% in one cell.", "cautions": ["Some of these results are doubtful; see the notes after them."], "at_300_k_w_per_m_k": 0.705, "its_standard_error_over_the_cells": 0.008, "by_cell_at_300_k_w_per_m_k": {"1": 0.695, "2": 0.721, "3": 0.671, "4": 0.729, "5": 0.702, "6": 0.71}, "thermal_diffusivity_at_300_k_mm2_per_s": 0.425, "by_temperature_w_per_m_k": {"100 K": 0.332, "150 K": 0.487, "200 K": 0.59, "250 K": 0.658, "300 K": 0.705, "400 K": 0.762, "500 K": 0.793, "600 K": 0.812}, "notes_on_the_results": {"cautions": ["In every cell, halving or doubling the Gaussian changes the value at 100 K by 12 to 18%."]}}, "minimum_thermal_conductivity": {"method": "Cahill and Pohl's formula, for comparison, with the speeds of sound from Voigt's averages of VASP's r²SCAN+rVV10 elastic constants. For those a learned potential proposed how the ions follow a strain.", "known_error": "For 17 films, the value at 300 K was a median 0.75 of the measured one, and 0.55 to 1.5 for eight in ten. It told them apart no better than one constant does.", "longitudinal_and_transverse_speeds_km_per_s": [7.87, 4.94], "at_300_k_w_per_m_k": 1.3, "at_high_temperature_w_per_m_k": 1.6}, "thermodynamics": {"method": "Our harmonic sums over the same r²SCAN+rVV10 modes of our DFT code, at constant volume.", "known_error": "They weren't checked against measurements. They leave out anharmonicity, expansion, the glass transition and the configurational entropy.", "heat_capacity_j_per_g_k": {"100 K": 0.215, "150 K": 0.39, "200 K": 0.546, "250 K": 0.675, "300 K": 0.778, "400 K": 0.923, "500 K": 1.01, "600 K": 1.07}, "vibrational_entropy_at_300_k_j_per_k_and_mole_of_atoms": 12.4, "zero_point_energy_mev_per_atom": 103.0}, "vibrations": {"method": "Our sums over the same harmonic r²SCAN+rVV10 modes and Allen–Feldman diffusivities of our DFT code, with the cells pooled. A participation ratio is 1 where all atoms share a mode's energy equally.", "known_error": "They weren't checked against measurements. In four cells of various glasses, VASP's wavenumbers agreed within about 5 cm⁻¹ (root mean square). So small a cell describes the lowest band poorly, and overstates a localised mode's participation ratio.", "columns": ["per cent of the modes", "their mean diffusivity in mm²/s", "per cent of the conductivity at 300 K", "their mean participation ratio at Γ", "per cent of the infrared intensity at Γ, by the Born charges of cells 2 and 5"], "by_wavenumber_per_cm": {"0 to 100": [1.7, 2.103, 13.6, 0.09, 0.0], "100 to 200": [9.1, 0.748, 24.7, 0.31, 0.6], "200 to 300": [15.5, 0.515, 27.1, 0.39, 1.6], "300 to 400": [14.6, 0.432, 19.2, 0.38, 1.6], "400 to 500": [11.5, 0.285, 8.7, 0.33, 2.5], "500 to 600": [9.6, 0.127, 2.7, 0.23, 6.3], "600 to 700": [9.8, 0.081, 1.4, 0.16, 15.8], "700 to 800": [11.2, 0.092, 1.5, 0.15, 39.4], "800 to 900": [8.9, 0.095, 0.9, 0.13, 21.3], "900 to 1000": [3.9, 0.038, 0.1, 0.06, 4.7], "1000 to 1100": [0.8, 0.005, 0.0, 0.02, 2.4], "1100 to 1200": [0.1, 0.0, 0.0, 0.02, 0.0], "1300 to 1400": [0.1, 0.0, 0.0, 0.02, 0.0], "1400 to 1500": [0.1, 0.0, 0.0, 0.01, 0.0], "1900 to 2000": [0.1, 0.0, 0.0, 0.01, 0.0], "2000 to 2100": [0.4, 0.0, 0.0, 0.01, 0.9], "2100 to 2200": [2.2, 0.003, 0.0, 0.01, 2.3], "2200 to 2300": [0.5, 0.003, 0.0, 0.02, 0.5], "2900 to 3000": [0.1, 0.0, 0.0, 0.01, 0.0], "3000 to 3100": [0.1, 0.0, 0.0, 0.01, 0.0]}}, "notes_on_the_results": {"remarks": ["The cells that count have small voids, as 3% of their volume lies over 2.5 Å from any atom."]}, "run_times": ["r²SCAN+rVV10 relaxation, perturbation theory and Allen–Feldman sums in our DFT code, 4 runs (105 to 107 atoms): 584 to 797 s each on 16 vCPUs (AMD EPYC).", "r²SCAN+rVV10 relaxation, perturbation theory with a field and Allen–Feldman sums in our DFT code, 2 runs (110 atoms): 786 to 922 s each on 16 vCPUs (AMD EPYC)."]}